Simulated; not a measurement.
{"material": "amorphous Zr₁O₁.₇₁N₀.₁₉ on 3C-SiC", "family": "amorphous insulators on silicon, germanium and other cubic channels", "design": {"channel": "3C-SiC", "host": "Zr", "guest": null, "share": 0.2, "nitrogen": 0.1}, "what": "one periodic stack of amorphous Zr₁O₁.₇₁N₀.₁₉ and 3C-SiC(001), with two interfaces", "formula": "Zr28C60N8O64Si70", "method": "A stack is periodic, with two abrupt interfaces on 3C-SiC(001), and has no native oxide, interlayer, hydrogen or fixed charge. Both of the channel's faces end in Si. The insulator has just enough extra anions to take the electrons of the faces' cut bonds. The insulator was melted and quenched between the faces by the learned potential PET-MAD, with every mass set to 25 u, under restraints that keep the channel whole, its back bonds free of anions, the anions apart and the film unpolarised. Then r²SCAN relaxed it for up to about eight steps at one k-point, with the channel's inner planes held, and lined up the two sides by the potentials at their atoms. The insulator's edges are medians over 6 cells of the glass alone, which PET-MAD quenched and r²SCAN relaxed. They are from PBE0 with 1/ε∞ of exact exchange, in one snapshot of PET-MAD's zero-point and 300 K vibrations. The channel's edges are HSE06's at r²SCAN's lattice, with the valence edge raised as spin–orbit coupling raises r²SCAN's. The code is our DFT code, but for the channel's lattice and spin–orbit shift and the glass's ε∞, which are VASP's.", "check_against_measurements": {"summary": "This method failed its check, against internal photoemission from one group on 12 channels and photoemission from seven groups on silicon. Between channels, a change in the insulator's conduction edge over the channel's valence edge was 0.68 eV off (root mean square), where 0.5 was allowed and predicting no change gives 0.70. A change of insulator was 0.69 eV off for electrons, against 0.64, and 0.87 for holes, against 0.92. Without silica, both were about twice as far off as predicting no change. Against internal photoemission, the conduction edges of insulators other than silica lay 0.5 eV too low on silicon, on average, and 0.5 eV too high on germanium. Barriers for holes were 0.7 eV too high on average, and Al₂O₃'s and HfO₂'s on silicon 0.9 to 2.3 eV too high. Nine of the alloy channels weren't compared, SiGe among them. The channel's gap, which the barrier for electrons subtracts, is unchecked, as are the density, the permittivity and the bonds.", "properties": {}}, "caveats": ["The potential feels no long-range field, and it sets where the ions near the interface end up, and so the interface's dipole. Melting eight pairs again in r²SCAN moved their mean barriers by up to 0.7 eV, and the standard errors leave that out.", "A stack has a gap if r²SCAN gives it over 0.3 eV at its one k-point. The others are averaged in, and the mean is unsound if they are the majority.", "By our own rule, a cell is partly crystallised if its cations' strongest Bragg peak is over half a perfect crystal's. Glassy ones have 0.15 to 0.4 of it, and some lie between.", "The hybrid's gaps of these glasses can miss those of real films by about 2 eV either way. Silica's is 9.9 eV against a measured 8.9 (Afanas'ev and Stesmans, 2000)."], "this_stack": {"electron_barrier_ev": 1.821, "hole_barrier_ev": 0.695, "r2scan_gap_at_one_k_point_ev": 2.225}, "mean_of_all_stacks": {"electron_barrier_ev": 1.655, "hole_barrier_ev": 0.86, "percent_with_a_gap": 100.0}, "partly_crystallised": false, "strongest_bragg_peak_of_the_cations": 0.332, "mean_atom_of_the_channel_faces": {"bonds_to_insulator_anions": 2.0, "bonds_to_insulator_cations": 0.0, "bonds_along_the_face": 0.0, "share_with_under_four_bonds": 0.0}, "largest_force_left_ev_angstrom": 0.274, "quench_ps": 13.8, "structure_from_learned_potential": {"lattice_angstrom": [[8.708, 4.354, 0.0], [-4.354, 8.708, 0.0], [0.0, 0.0, 29.911]], "sites_fractional": [["Si", 0.0176, 0.0074, 0.4361], ["Si", 0.2899, 0.0983, 0.4347], ["Si", 0.2291, 0.4046, 0.4413], ["Si", 0.5106, 0.5048, 0.4303], ["Si", 0.3732, 0.7783, 0.4399], ["Si", 0.7256, 0.9162, 0.4417], ["Si", 0.5818, 0.1932, 0.4328], ["Si", 0.8635, 0.3007, 0.4392], ["Si", 0.7969, 0.602, 0.4332], ["Si", 0.0851, 0.6953, 0.4343], ["C", 0.2522, 0.2541, 0.4009], ["C", 0.3487, 0.9424, 0.403], ["C", 0.4468, 0.6519, 0.3982], ["C", 0.547, 0.3479, 0.3978], ["C", 0.6486, 0.0451, 0.4009], ["C", 0.749, 0.7586, 0.4026], ["C", 0.8432, 0.4495, 0.3997], ["C", 0.9474, 0.1579, 0.4026], ["C", 0.0474, 0.8506, 0.3997], ["C", 0.1476, 0.5427, 0.4024], ["Si", 0.0981, 0.2047, 0.3651], ["Si", 0.1996, 0.898, 0.3639], ["Si", 0.2968, 0.5982, 0.3633], ["Si", 0.3972, 0.3, 0.3625], ["Si", 0.4985, 0.9942, 0.3649], ["Si", 0.5987, 0.7052, 0.3642], ["Si", 0.698, 0.3985, 0.3622], ["Si", 0.8, 0.1007, 0.3643], ["Si", 0.8989, 0.8024, 0.3636], ["Si", 0.9991, 0.4954, 0.3645], ["C", 0.15, 0.05, 0.3275], ["C", 0.45, 0.15, 0.3275], ["C", 0.35, 0.45, 0.3275], ["C", 0.65, 0.55, 0.3275], ["C", 0.55, 0.85, 0.3275], ["C", 0.85, 0.95, 0.3275], ["C", 0.75, 0.25, 0.3275], ["C", 0.05, 0.35, 0.3275], ["C", 0.95, 0.65, 0.3275], ["C", 0.25, 0.75, 0.3275], ["Si", 0.0, 0.0, 0.2911], ["Si", 0.3, 0.1, 0.2911], ["Si", 0.2, 0.4, 0.2911], ["Si", 0.5, 0.5, 0.2911], ["Si", 0.4, 0.8, 0.2911], ["Si", 0.7, 0.9, 0.2911], ["Si", 0.6, 0.2, 0.2911], ["Si", 0.9, 0.3, 0.2911], ["Si", 0.8, 0.6, 0.2911], ["Si", 0.1, 0.7, 0.2911], ["C", 0.25, 0.25, 0.2547], ["C", 0.35, 0.95, 0.2547], ["C", 0.45, 0.65, 0.2547], ["C", 0.55, 0.35, 0.2547], ["C", 0.65, 0.05, 0.2547], ["C", 0.75, 0.75, 0.2547], ["C", 0.85, 0.45, 0.2547], ["C", 0.95, 0.15, 0.2547], ["C", 0.05, 0.85, 0.2547], ["C", 0.15, 0.55, 0.2547], ["Si", 0.1, 0.2, 0.2184], ["Si", 0.2, 0.9, 0.2184], ["Si", 0.3, 0.6, 0.2184], ["Si", 0.4, 0.3, 0.2184], ["Si", 0.5, 1.0, 0.2184], ["Si", 0.6, 0.7, 0.2184], ["Si", 0.7, 0.4, 0.2184], ["Si", 0.8, 0.1, 0.2184], ["Si", 0.9, 0.8, 0.2184], ["Si", 1.0, 0.5, 0.2184], ["C", 0.15, 0.05, 0.182], ["C", 0.45, 0.15, 0.182], ["C", 0.35, 0.45, 0.182], ["C", 0.65, 0.55, 0.182], ["C", 0.55, 0.85, 0.182], ["C", 0.85, 0.95, 0.182], ["C", 0.75, 0.25, 0.182], ["C", 0.05, 0.35, 0.182], ["C", 0.95, 0.65, 0.182], ["C", 0.25, 0.75, 0.182], ["Si", 0.0, 0.0, 0.1456], ["Si", 0.3, 0.1, 0.1456], ["Si", 0.2, 0.4, 0.1456], ["Si", 0.5, 0.5, 0.1456], ["Si", 0.4, 0.8, 0.1456], ["Si", 0.7, 0.9, 0.1456], ["Si", 0.6, 0.2, 0.1456], ["Si", 0.9, 0.3, 0.1456], ["Si", 0.8, 0.6, 0.1456], ["Si", 0.1, 0.7, 0.1456], ["C", 0.25, 0.25, 0.1092], ["C", 0.35, 0.95, 0.1092], ["C", 0.45, 0.65, 0.1092], ["C", 0.55, 0.35, 0.1092], ["C", 0.65, 0.05, 0.1092], ["C", 0.75, 0.75, 0.1092], ["C", 0.85, 0.45, 0.1092], ["C", 0.95, 0.15, 0.1092], ["C", 0.05, 0.85, 0.1092], ["C", 0.15, 0.55, 0.1092], ["Si", 0.1002, 0.1973, 0.0725], ["Si", 0.2018, 0.8969, 0.0733], ["Si", 0.3007, 0.5992, 0.0728], ["Si", 0.4006, 0.3012, 0.0729], ["Si", 0.4988, 0.0034, 0.0732], ["Si", 0.5994, 0.7037, 0.0727], ["Si", 0.7044, 0.4041, 0.0706], ["Si", 0.8016, 0.1033, 0.0727], ["Si", 0.8989, 0.7992, 0.0732], ["Si", 0.9964, 0.4972, 0.0706], ["C", 0.1536, 0.0448, 0.037], ["C", 0.4516, 0.1544, 0.0356], ["C", 0.3529, 0.4499, 0.0353], ["C", 0.6521, 0.5584, 0.034], ["C", 0.5475, 0.8561, 0.0368], ["C", 0.8503, 0.9516, 0.0381], ["C", 0.7574, 0.254, 0.0323], ["C", 0.0494, 0.3429, 0.0335], ["C", 0.9449, 0.6507, 0.0342], ["C", 0.2509, 0.7473, 0.0361], ["Si", 0.0059, 0.9814, 0.0028], ["Si", 0.301, 0.0984, 0.0008], ["Si", 0.2031, 0.396, 0.0003], ["Si", 0.501, 0.507, 0.0], ["Si", 0.3999, 0.8023, 0.0007], ["Si", 0.6952, 0.921, 0.0028], ["Si", 0.6008, 0.2082, 0.0001], ["Si", 0.9169, 0.2683, 0.9922], ["Si", 0.7884, 0.6371, 0.9954], ["Si", 0.1015, 0.6932, 0.0004], ["Zr", 0.6126, 0.2939, 0.5708], ["O", 0.7416, 0.7882, 0.9741], ["Zr", 0.599, 0.0511, 0.7389], ["N", 0.5973, 0.5476, 0.757], ["O", 0.9396, 0.6446, 0.4631], ["O", 0.0777, 0.2211, 0.7782], ["Zr", 0.6071, 0.3314, 0.8063], ["O", 0.6822, 0.4888, 0.5464], ["O", 0.0532, 0.8402, 0.975], ["N", 0.5584, 0.075, 0.5651], ["O", 0.881, 0.8164, 0.6742], ["O", 0.3353, 0.8931, 0.564], ["O", 0.2034, 0.3848, 0.8838], ["O", 0.3831, 0.5126, 0.6998], ["O", 0.7639, 0.3073, 0.7611], ["Zr", 0.2429, 0.4086, 0.5562], ["O", 0.56, 0.2355, 0.7074], ["O", 0.5579, 0.9146, 0.6874], ["O", 0.805, 0.0385, 0.7377], ["O", 0.4396, 0.1423, 0.4628], ["Zr", 0.7538, 0.9817, 0.548], ["O", 0.8907, 0.4969, 0.861], ["O", 0.9087, 0.3382, 0.9421], ["O", 0.4302, 0.3064, 0.5414], ["O", 0.7465, 0.9501, 0.6171], ["O", 0.8582, 0.4002, 0.6883], ["O", 0.5991, 0.5142, 0.8537], ["Zr", 0.373, 0.2725, 0.6677], ["O", 0.7156, 0.2417, 0.4603], ["O", 0.2527, 0.2463, 0.9751], ["Zr", 0.3662, 0.0811, 0.5364], ["O", 0.1217, 0.6373, 0.8681], ["O", 0.1317, 0.6025, 0.6498], ["O", 0.3845, 0.3607, 0.8088], ["O", 0.2204, 0.7414, 0.4618], ["N", 0.1533, 0.0611, 0.4683], ["Zr", 0.3016, 0.5208, 0.8434], ["O", 0.6947, 0.2656, 0.8623], ["O", 0.3796, 0.4651, 0.4609], ["O", 0.9898, 0.64, 0.7408], ["O", 0.6388, 0.6196, 0.6672], ["O", 0.9233, 0.3568, 0.4857], ["O", 0.1945, 0.5662, 0.789], ["O", 0.1274, 0.8918, 0.63], ["O", 0.2436, 0.3657, 0.6225], ["O", 0.9606, 0.1935, 0.6545], ["O", 0.5601, 0.345, 0.6333], ["O", 0.4512, 0.654, 0.9739], ["Zr", 0.5045, 0.9444, 0.6196], ["O", 0.1228, 0.3656, 0.7034], ["O", 0.6478, 0.0625, 0.9744], ["Zr", 0.6612, 0.4249, 0.7011], ["O", 0.8786, 0.9638, 0.4644], ["O", 0.4636, 0.7524, 0.4838], ["Zr", 0.9841, 0.6409, 0.8117], ["O", 0.8796, 0.5508, 0.6129], ["Zr", 0.9447, 0.2278, 0.7285], ["Zr", 0.249, 0.9527, 0.685], ["O", 0.651, 0.5545, 0.4596], ["Zr", 0.9496, 0.9973, 0.6378], ["O", 0.59, 0.7691, 0.585], ["Zr", 0.0068, 0.2039, 0.5316], ["Zr", 0.1834, 0.5689, 0.7155], ["Zr", 0.2795, 0.1856, 0.7875], ["O", 0.3176, 0.1264, 0.7245], ["Zr", 0.4826, 0.7078, 0.7085], ["O", 0.5186, 0.8371, 0.7683], ["N", 0.8111, 0.7563, 0.7975], ["Zr", 0.6159, 0.6831, 0.8065], ["O", 0.5231, 0.1431, 0.7926], ["O", 0.1717, 0.3636, 0.4897], ["O", 0.8015, 0.5628, 0.9478], ["O", 0.4042, 0.7024, 0.8365], ["O", 0.0536, 0.0037, 0.708], ["N", 0.1456, 0.5432, 0.9705], ["Zr", 0.5432, 0.6457, 0.5359], ["O", 0.3749, 0.5834, 0.566], ["Zr", 0.9161, 0.5495, 0.5449], ["Zr", 0.7685, 0.7206, 0.6256], ["O", 0.8351, 0.7456, 0.556], ["Zr", 0.9259, 0.8478, 0.7428], ["Zr", 0.285, 0.8217, 0.7958], ["Zr", 0.0526, 0.4851, 0.9097], ["O", 0.5604, 0.3605, 0.9707], ["O", 0.0738, 0.8308, 0.7948], ["O", 0.3741, 0.7828, 0.6458], ["O", 0.9616, 0.0208, 0.5676], ["O", 0.7892, 0.1931, 0.5462], ["O", 0.1155, 0.6148, 0.5525], ["Zr", 0.7335, 0.4278, 0.8985], ["O", 0.351, 0.9503, 0.9751], ["O", 0.9612, 0.1144, 0.9735], ["N", 0.3587, 0.0856, 0.6392], ["N", 0.0194, 0.3705, 0.5703], ["Zr", 0.2281, 0.7344, 0.5977], ["O", 0.6521, 0.9162, 0.4897], ["Zr", 0.0233, 0.4076, 0.6401], ["N", 0.2787, 0.7791, 0.7273], ["O", 0.2851, 0.0109, 0.8175], ["O", 0.2033, 0.1816, 0.5551]]}, "structure_after_r2scan": {"lattice_angstrom": [[8.708, 4.354, 0.0], [-4.354, 8.708, 0.0], [0.0, 0.0, 29.911]], "sites_fractional": [["Si", 0.0173, 0.0103, 0.4356], ["Si", 0.2921, 0.0987, 0.4361], ["Si", 0.2313, 0.4051, 0.4398], ["Si", 0.5112, 0.5061, 0.4306], ["Si", 0.3752, 0.7828, 0.4388], ["Si", 0.7319, 0.902, 0.4439], ["Si", 0.5864, 0.1942, 0.4344], ["Si", 0.8693, 0.3005, 0.4396], ["Si", 0.801, 0.6003, 0.4337], ["Si", 0.0887, 0.6967, 0.4339], ["C", 0.255, 0.2537, 0.4009], ["C", 0.3478, 0.9443, 0.4026], ["C", 0.4482, 0.6523, 0.3979], ["C", 0.5488, 0.3475, 0.3986], ["C", 0.6495, 0.0406, 0.404], ["C", 0.753, 0.7553, 0.4022], ["C", 0.8446, 0.4488, 0.4001], ["C", 0.9478, 0.1584, 0.4019], ["C", 0.0473, 0.8515, 0.3997], ["C", 0.1487, 0.5435, 0.4021], ["Si", 0.0995, 0.2048, 0.3651], ["Si", 0.1999, 0.8988, 0.364], ["Si", 0.2982, 0.5987, 0.3632], ["Si", 0.399, 0.3001, 0.3627], ["Si", 0.4992, 0.9943, 0.3658], ["Si", 0.5999, 0.7046, 0.3641], ["Si", 0.699, 0.3986, 0.3626], ["Si", 0.8, 0.0994, 0.3651], ["Si", 0.9, 0.8022, 0.3634], ["Si", 0.9995, 0.4957, 0.3645], ["C", 0.15, 0.05, 0.3275], ["C", 0.45, 0.15, 0.3275], ["C", 0.35, 0.45, 0.3275], ["C", 0.65, 0.55, 0.3275], ["C", 0.55, 0.85, 0.3275], ["C", 0.85, 0.95, 0.3275], ["C", 0.75, 0.25, 0.3275], ["C", 0.05, 0.35, 0.3275], ["C", 0.95, 0.65, 0.3275], ["C", 0.25, 0.75, 0.3275], ["Si", 0.0, 0.0, 0.2911], ["Si", 0.3, 0.1, 0.2911], ["Si", 0.2, 0.4, 0.2911], ["Si", 0.5, 0.5, 0.2911], ["Si", 0.4, 0.8, 0.2911], ["Si", 0.7, 0.9, 0.2911], ["Si", 0.6, 0.2, 0.2911], ["Si", 0.9, 0.3, 0.2911], ["Si", 0.8, 0.6, 0.2911], ["Si", 0.1, 0.7, 0.2911], ["C", 0.25, 0.25, 0.2547], ["C", 0.35, 0.95, 0.2547], ["C", 0.45, 0.65, 0.2547], ["C", 0.55, 0.35, 0.2547], ["C", 0.65, 0.05, 0.2547], ["C", 0.75, 0.75, 0.2547], ["C", 0.85, 0.45, 0.2547], ["C", 0.95, 0.15, 0.2547], ["C", 0.05, 0.85, 0.2547], ["C", 0.15, 0.55, 0.2547], ["Si", 0.1, 0.2, 0.2184], ["Si", 0.2, 0.9, 0.2184], ["Si", 0.3, 0.6, 0.2184], ["Si", 0.4, 0.3, 0.2184], ["Si", 0.5, 1.0, 0.2184], ["Si", 0.6, 0.7, 0.2184], ["Si", 0.7, 0.4, 0.2184], ["Si", 0.8, 0.1, 0.2184], ["Si", 0.9, 0.8, 0.2184], ["Si", 1.0, 0.5, 0.2184], ["C", 0.15, 0.05, 0.182], ["C", 0.45, 0.15, 0.182], ["C", 0.35, 0.45, 0.182], ["C", 0.65, 0.55, 0.182], ["C", 0.55, 0.85, 0.182], ["C", 0.85, 0.95, 0.182], ["C", 0.75, 0.25, 0.182], ["C", 0.05, 0.35, 0.182], ["C", 0.95, 0.65, 0.182], ["C", 0.25, 0.75, 0.182], ["Si", 0.0, 0.0, 0.1456], ["Si", 0.3, 0.1, 0.1456], ["Si", 0.2, 0.4, 0.1456], ["Si", 0.5, 0.5, 0.1456], ["Si", 0.4, 0.8, 0.1456], ["Si", 0.7, 0.9, 0.1456], ["Si", 0.6, 0.2, 0.1456], ["Si", 0.9, 0.3, 0.1456], ["Si", 0.8, 0.6, 0.1456], ["Si", 0.1, 0.7, 0.1456], ["C", 0.25, 0.25, 0.1092], ["C", 0.35, 0.95, 0.1092], ["C", 0.45, 0.65, 0.1092], ["C", 0.55, 0.35, 0.1092], ["C", 0.65, 0.05, 0.1092], ["C", 0.75, 0.75, 0.1092], ["C", 0.85, 0.45, 0.1092], ["C", 0.95, 0.15, 0.1092], ["C", 0.05, 0.85, 0.1092], ["C", 0.15, 0.55, 0.1092], ["Si", 0.1003, 0.1974, 0.0726], ["Si", 0.2014, 0.8972, 0.0732], ["Si", 0.3005, 0.5995, 0.0729], ["Si", 0.4007, 0.3007, 0.0731], ["Si", 0.4989, 0.0024, 0.0732], ["Si", 0.599, 0.7032, 0.073], ["Si", 0.7042, 0.4037, 0.0706], ["Si", 0.8023, 0.1036, 0.0721], ["Si", 0.8985, 0.7981, 0.0726], ["Si", 0.9964, 0.4974, 0.0707], ["C", 0.1526, 0.0451, 0.0373], ["C", 0.4511, 0.1527, 0.0366], ["C", 0.353, 0.4502, 0.0369], ["C", 0.6495, 0.5572, 0.0358], ["C", 0.5479, 0.8548, 0.0372], ["C", 0.8503, 0.9507, 0.0381], ["C", 0.759, 0.2555, 0.032], ["C", 0.0509, 0.3442, 0.0348], ["C", 0.9437, 0.6481, 0.0336], ["C", 0.2501, 0.7476, 0.0366], ["Si", 0.0052, 0.9827, 0.0029], ["Si", 0.301, 0.0978, 0.0017], ["Si", 0.205, 0.3965, 0.0023], ["Si", 0.5007, 0.5047, 0.0011], ["Si", 0.3998, 0.8013, 0.0015], ["Si", 0.6955, 0.9179, 0.0029], ["Si", 0.5999, 0.2071, 0.0011], ["Si", 0.9237, 0.2734, 0.9923], ["Si", 0.7819, 0.6301, 0.9961], ["Si", 0.1014, 0.6931, 0.0005], ["Zr", 0.6671, 0.3048, 0.5648], ["O", 0.7417, 0.7832, 0.9749], ["Zr", 0.6696, 0.0815, 0.7333], ["N", 0.6715, 0.5189, 0.7593], ["O", 0.9448, 0.6448, 0.4634], ["O", 0.1332, 0.2237, 0.7752], ["Zr", 0.6567, 0.3278, 0.8024], ["O", 0.7339, 0.5124, 0.5429], ["O", 0.0531, 0.841, 0.9757], ["N", 0.6154, 0.0769, 0.5614], ["O", 0.9474, 0.8127, 0.671], ["O", 0.3933, 0.8924, 0.5633], ["O", 0.2789, 0.3854, 0.8872], ["O", 0.4447, 0.523, 0.6979], ["O", 0.8049, 0.2652, 0.755], ["Zr", 0.2918, 0.416, 0.5497], ["O", 0.601, 0.255, 0.7031], ["O", 0.5942, 0.938, 0.6883], ["O", 0.8706, 0.0259, 0.732], ["O", 0.4445, 0.1393, 0.464], ["Zr", 0.8083, 0.9724, 0.5478], ["O", 0.9469, 0.5007, 0.8614], ["O", 0.9402, 0.3481, 0.9427], ["O", 0.4816, 0.3116, 0.5375], ["O", 0.8008, 0.9577, 0.618], ["O", 0.9247, 0.3921, 0.6903], ["O", 0.6388, 0.5083, 0.8526], ["Zr", 0.4177, 0.2842, 0.6634], ["O", 0.7195, 0.2464, 0.4621], ["O", 0.2515, 0.2463, 0.9769], ["Zr", 0.4151, 0.0853, 0.5406], ["O", 0.1827, 0.6263, 0.8674], ["O", 0.1866, 0.6066, 0.6479], ["O", 0.437, 0.3524, 0.8075], ["O", 0.2242, 0.7414, 0.4612], ["N", 0.1509, 0.0644, 0.4673], ["Zr", 0.3713, 0.5181, 0.8433], ["O", 0.748, 0.2641, 0.8583], ["O", 0.3798, 0.4691, 0.4612], ["O", 0.0494, 0.6301, 0.7396], ["O", 0.7005, 0.627, 0.669], ["O", 0.9418, 0.3556, 0.4837], ["O", 0.2654, 0.5755, 0.7877], ["O", 0.1901, 0.8956, 0.6275], ["O", 0.2985, 0.3794, 0.6153], ["O", 0.0245, 0.1921, 0.6517], ["O", 0.6199, 0.3518, 0.6274], ["O", 0.4509, 0.6531, 0.9758], ["Zr", 0.5651, 0.9525, 0.618], ["O", 0.2035, 0.3648, 0.6969], ["O", 0.6469, 0.0604, 0.9758], ["Zr", 0.7243, 0.4274, 0.6979], ["O", 0.879, 0.9724, 0.465], ["O", 0.4706, 0.7759, 0.4812], ["Zr", 0.045, 0.6385, 0.8097], ["O", 0.9259, 0.5453, 0.6135], ["Zr", 0.0039, 0.2096, 0.7252], ["Zr", 0.311, 0.9595, 0.682], ["O", 0.6514, 0.558, 0.4598], ["Zr", 0.0104, 0.997, 0.6343], ["O", 0.6532, 0.7804, 0.5826], ["Zr", 0.0489, 0.2087, 0.5282], ["Zr", 0.2413, 0.5697, 0.7132], ["Zr", 0.3356, 0.1802, 0.7832], ["O", 0.366, 0.1361, 0.7184], ["Zr", 0.533, 0.7152, 0.7037], ["O", 0.5675, 0.8048, 0.7651], ["N", 0.8705, 0.7478, 0.7945], ["Zr", 0.6767, 0.6712, 0.8043], ["O", 0.573, 0.137, 0.7876], ["O", 0.1846, 0.3579, 0.4886], ["O", 0.7732, 0.5433, 0.951], ["O", 0.4632, 0.7037, 0.8378], ["O", 0.1144, 0.0052, 0.7062], ["N", 0.1536, 0.5444, 0.9717], ["Zr", 0.5904, 0.6744, 0.5297], ["O", 0.4292, 0.5944, 0.5605], ["Zr", 0.9619, 0.5517, 0.5445], ["Zr", 0.8271, 0.7221, 0.6247], ["O", 0.9076, 0.756, 0.5602], ["Zr", 0.9898, 0.8403, 0.7398], ["Zr", 0.3447, 0.8115, 0.7931], ["Zr", 0.1145, 0.4755, 0.9069], ["O", 0.5505, 0.355, 0.9748], ["O", 0.1301, 0.8255, 0.7938], ["O", 0.437, 0.7882, 0.6429], ["O", 0.0134, 0.0214, 0.5655], ["O", 0.8389, 0.1902, 0.5447], ["O", 0.168, 0.6148, 0.5507], ["Zr", 0.7853, 0.4256, 0.8947], ["O", 0.3504, 0.9498, 0.9764], ["O", 0.9603, 0.1167, 0.9743], ["N", 0.4144, 0.0974, 0.6321], ["N", 0.0639, 0.3758, 0.5684], ["Zr", 0.2842, 0.7315, 0.5952], ["O", 0.6992, 0.8519, 0.4953], ["Zr", 0.0798, 0.4086, 0.6376], ["N", 0.3269, 0.7818, 0.7231], ["O", 0.3386, 0.0037, 0.8118], ["O", 0.2479, 0.1908, 0.5513]]}, "definitions": "The barrier for holes is the channel's valence edge less the insulator's, and that for electrons is the insulator's conduction edge less the channel's. By our own rule, the glass's valence edge passes over one filled level for every 20 anions, which in oxides usually puts it 0.2 to 0.7 eV under the highest, and with nitrogen can put it further. Its conduction edge passes over up to as many empty levels that are spread over fewer than ten atoms.", "run_times": ["r²SCAN and HSE06 on the channel's crystal in our DFT code (8 atoms): 9 s on 16 vCPUs (AMD EPYC).", "melt, quench and vibrations of the glass with PET-MAD, 6 runs (99 atoms): 1,173 to 2,043 s each on 4 vCPUs (AMD EPYC, Intel Xeon).", "r²SCAN relaxation of the glass in our DFT code, 6 runs (99 atoms): 108 to 392 s each on 16 vCPUs (AMD EPYC).", "levels of the glass in our DFT code, once with HSE06 and twice with dielectric-dependent PBE0, 6 runs (99 atoms): 217 to 528 s each on 16 vCPUs (AMD EPYC, Intel Xeon).", "melt and quench of the insulator on the channel with PET-MAD, 10 runs (230 atoms): 842 to 1,362 s each on 16 vCPUs (AMD EPYC).", "r²SCAN relaxation of the stack in our DFT code, 10 runs (230 atoms): 89 to 198 s each on 16 vCPUs (AMD EPYC, Intel Xeon)."]}